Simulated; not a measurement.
{"formula": "Au5SiSb", "space_group": "P4/mmm", "property": "relaxed structure and formation energy", "method": {"name": "r²SCAN", "program": "dft", "known_error": "On alloys and other crystals with few anions or none in our tests, it missed measured formation enthalpies by 0.05 eV per atom and volumes by 1.5% on average. Its competing phases and elements may have used any of our builds. Put on one zero, their energies agreed within 0.13 meV per atom in nine of ten, but about one magnetic run in fifty ended in another state."}, "notes": ["The values with spin–orbit coupling rest on a further run, with no atom moved. All the others leave it out.", "The hull is built from a list of measured and predicted phases of these elements, in the same method. Most of those were relaxed by a learned potential and then loosely by DFT, which in a few left the potential's cell as it was.", "In our tests the cohesive energies of 22 transition metals missed by 0.4 eV per atom on average, and a compound carries its elements' errors in proportion.", "The states at the Fermi level are averaged over about 0.1 eV.", "A label such as Au1 counts that element's sites, in the structure's order.", "The formation energy is relative to fcc Au, diamond Si and rhombohedral Sb.", "Our list of phases has no other structure of this formula, so none was compared."], "values": {"formation_energy_eV_per_atom": 0.056, "energy_above_hull_meV_per_atom": 83, "cohesive_energy_eV_per_atom": 3.42, "band_gap_eV": 0.0, "states_at_fermi_level_per_eV_per_atom": 0.24, "unenhanced_sommerfeld_coefficient_mJ_per_K2_per_mol_of_atoms": 0.56, "density_g_per_cm3": 14.31, "volume_Å3_per_atom": 18.81, "magnetic_order": "none", "formation_energy_with_spin_orbit_eV_per_atom": 0.061, "band_gap_with_spin_orbit_eV": 0.0, "states_at_fermi_level_with_spin_orbit_per_eV_per_atom": 0.24, "dimensions_of_bonding": 3, "is_polar": false, "nearest_neighbours_Å": {"Au–Si": 2.59, "Au–Au": 2.83, "Au–Sb": 3.01}, "neighbours": {"Au1": "8 Au at 3.01 Å and 4 Sb at 3.06 Å", "Au2": "2 Si at 2.59 Å, 7 Au (1 at 2.83, 2 at 3.01 and 4 at 3.06 Å) and 2 Sb at 3.01 Å", "Si": "8 Au at 2.59 Å [cube]", "Sb": "12 Au (8 at 3.01 and 4 at 3.06 Å) [cuboctahedron]"}, "lowest_mixture_of_other_formulas": [{"formula": "Au4Si", "space_group": "I-42m", "share_of_atoms": 0.714, "formation_energy_eV_per_atom": -0.019, "structure_is_from": "OQMD"}, {"formula": "AuSb2", "space_group": "Pa-3", "share_of_atoms": 0.214, "formation_energy_eV_per_atom": -0.059, "structure_is_from": "the Materials Project"}, {"formula": "Au", "share_of_atoms": 0.071}], "energy_above_that_mixture_meV_per_atom": 83}, "structure": {"cell": {"a": 4.328, "c": 7.029}, "sites": [["Au", "1a", 0, 0, 0], ["Au", "4i", 0, 0.5, 0.2985], ["Si", "1b", 0, 0, 0.5], ["Sb", "1c", 0.5, 0.5, 0]], "relaxed_in": "r²SCAN", "before_relaxation": {"source": "a calculated one from the Alexandria database", "space_group": "P4/mmm", "cell": {"a": 4.399, "c": 7}, "sites": [["Au", "1a", 0, 0, 0], ["Au", "4i", 0, 0.5, 0.2962], ["Si", "1b", 0, 0, 0.5], ["Sb", "1c", 0.5, 0.5, 0]]}}, "notes_on_the_results": {"notes": ["DFT reaches this structure both by itself and after a learned potential has taken the relaxation's first steps. No distortion of lower symmetry was looked for, except any that an order of spins or orbitals brings, so the crystal may be unstable against one.", "No lower state came from starting with parallel spins."]}, "run_times": {"relaxation_and_ground_state": ["The learned potential PET-MAD, first guess at the structure, which DFT may not use (7 atoms): 15 s on 4 vCPUs (AMD EPYC).", "r²SCAN single point, 6 runs (7 atoms): from 7 s (256 k-points, light settings) to 13 s (640 k-points) on 4 vCPUs (AMD EPYC), summing to 61 s.", "r²SCAN relaxation, 3 runs (7 atoms): from 10 s (294 k-points, 2 steps) to 21 s (294 k-points, 8 steps) on 4 vCPUs (AMD EPYC), summing to 43 s.", "r²SCAN single point with band energies (7 atoms, 384 k-points, bands at 160 k-points): 17 s on 4 vCPUs (AMD EPYC).", "r²SCAN single point with density of states (7 atoms, 128 k-points, 1,024-point k-mesh for the density of states): 13 s on 4 vCPUs (AMD EPYC).", "r²SCAN+SOC single point with density of states (7 atoms, 128 k-points, 1,024-point k-mesh for the density of states): 18 s on 16 vCPUs (AMD EPYC).", "Together these used 15 vCPU-minutes."]}}